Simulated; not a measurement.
{"material": "amorphous Sr₀.₈Ta₀.₂O₁.₁₁N₀.₁₂ on Si", "family": "amorphous insulators on silicon, germanium and other cubic channels", "design": {"channel": "Si", "host": "Sr", "guest": "Ta", "share": 0.2, "nitrogen": 0.1}, "what": "one periodic stack of amorphous Sr₀.₈Ta₀.₂O₁.₁₁N₀.₁₂ and Si(001), with two interfaces", "formula": "Sr40Ta10N8O69Si88", "method": "A stack is periodic, with two abrupt interfaces on Si(001), and has no native oxide, interlayer, hydrogen or fixed charge. The insulator has just enough extra anions to take the electrons of the faces' cut bonds. The insulator was melted and quenched between the faces by the learned potential PET-MAD, with every mass set to 25 u, under restraints that keep the channel whole, its back bonds free of anions, the anions apart and the film unpolarised. Then r²SCAN relaxed it for up to about eight steps at one k-point, with the channel's inner planes held, and lined up the two sides by the potentials at their atoms. The insulator's edges are medians over 6 cells of the glass alone, which PET-MAD quenched and r²SCAN relaxed. They are from PBE0 with 1/ε∞ of exact exchange, in one snapshot of PET-MAD's zero-point and 300 K vibrations. The channel's edges are HSE06's at r²SCAN's lattice, with the valence edge raised as spin–orbit coupling raises r²SCAN's. The code is our DFT code, but for the channel's lattice and spin–orbit shift and the glass's ε∞, which are VASP's.", "check_against_measurements": {"summary": "This method failed its check, against internal photoemission from one group on 12 channels and photoemission from seven groups on silicon. Between channels, a change in the insulator's conduction edge over the channel's valence edge was 0.68 eV off (root mean square), where 0.5 was allowed and predicting no change gives 0.70. A change of insulator was 0.69 eV off for electrons, against 0.64, and 0.87 for holes, against 0.92. Without silica, both were about twice as far off as predicting no change. Against internal photoemission, the conduction edges of insulators other than silica lay 0.5 eV too low on silicon, on average, and 0.5 eV too high on germanium. Barriers for holes were 0.7 eV too high on average, and Al₂O₃'s and HfO₂'s on silicon 0.9 to 2.3 eV too high. Nine of the alloy channels weren't compared, SiGe among them. The channel's gap, which the barrier for electrons subtracts, is unchecked, as are the density, the permittivity and the bonds.", "properties": {}}, "caveats": ["The potential feels no long-range field, and it sets where the ions near the interface end up, and so the interface's dipole. Melting eight pairs again in r²SCAN moved their mean barriers by up to 0.7 eV, and the standard errors leave that out.", "A stack has a gap if r²SCAN gives it over 0.3 eV at its one k-point. The others are averaged in, and the mean is unsound if they are the majority.", "By our own rule, a cell is partly crystallised if its cations' strongest Bragg peak is over half a perfect crystal's. Glassy ones have 0.15 to 0.4 of it, and some lie between.", "The hybrid's gaps of these glasses can miss those of real films by about 2 eV either way. Silica's is 9.9 eV against a measured 8.9 (Afanas'ev and Stesmans, 2000)."], "this_stack": {"electron_barrier_ev": 1.507, "hole_barrier_ev": 1.938, "r2scan_gap_at_one_k_point_ev": 0.642}, "mean_of_all_stacks": {"electron_barrier_ev": 1.188, "hole_barrier_ev": 2.258, "percent_with_a_gap": 70.0}, "partly_crystallised": false, "strongest_bragg_peak_of_the_cations": 0.264, "mean_atom_of_the_channel_faces": {"bonds_to_insulator_anions": 1.938, "bonds_to_insulator_cations": 0.0, "bonds_along_the_face": 0.0, "share_with_under_four_bonds": 0.062}, "largest_force_left_ev_angstrom": 0.233, "quench_ps": 13.8, "structure_from_learned_potential": {"lattice_angstrom": [[10.88, 0.0, 0.0], [0.0, 10.88, 0.0], [0.0, 0.0, 35.328]], "sites_fractional": [["Si", 0.988, 0.9816, 0.3874], ["Si", 0.2769, 0.2829, 0.3922], ["Si", 0.0196, 0.5215, 0.3851], ["Si", 0.2306, 0.7358, 0.3835], ["Si", 0.5172, 0.0256, 0.3856], ["Si", 0.7271, 0.2361, 0.3831], ["Si", 0.4771, 0.4814, 0.3864], ["Si", 0.7707, 0.7835, 0.3902], ["Si", 0.1301, 0.3748, 0.3492], ["Si", 0.3694, 0.1324, 0.3496], ["Si", 0.1246, 0.8788, 0.3462], ["Si", 0.3737, 0.6225, 0.3468], ["Si", 0.6189, 0.378, 0.3458], ["Si", 0.8774, 0.1249, 0.3486], ["Si", 0.6255, 0.8783, 0.3489], ["Si", 0.8689, 0.6289, 0.3495], ["Si", 0.0023, 0.251, 0.3097], ["Si", 0.2519, 0.0036, 0.309], ["Si", 0.9978, 0.7501, 0.3087], ["Si", 0.2483, 0.4999, 0.308], ["Si", 0.497, 0.249, 0.3082], ["Si", 0.751, 0.0012, 0.3087], ["Si", 0.5011, 0.7503, 0.3095], ["Si", 0.7495, 0.5016, 0.3089], ["Si", 0.125, 0.125, 0.2695], ["Si", 0.375, 0.375, 0.2695], ["Si", 0.125, 0.625, 0.2695], ["Si", 0.375, 0.875, 0.2695], ["Si", 0.625, 0.125, 0.2695], ["Si", 0.875, 0.375, 0.2695], ["Si", 0.625, 0.625, 0.2695], ["Si", 0.875, 0.875, 0.2695], ["Si", 0.0, 0.0, 0.231], ["Si", 0.25, 0.25, 0.231], ["Si", 0.0, 0.5, 0.231], ["Si", 0.25, 0.75, 0.231], ["Si", 0.5, 0.0, 0.231], ["Si", 0.75, 0.25, 0.231], ["Si", 0.5, 0.5, 0.231], ["Si", 0.75, 0.75, 0.231], ["Si", 0.125, 0.375, 0.1925], ["Si", 0.375, 0.125, 0.1925], ["Si", 0.125, 0.875, 0.1925], ["Si", 0.375, 0.625, 0.1925], ["Si", 0.625, 0.375, 0.1925], ["Si", 0.875, 0.125, 0.1925], ["Si", 0.625, 0.875, 0.1925], ["Si", 0.875, 0.625, 0.1925], ["Si", 0.0, 0.25, 0.154], ["Si", 0.25, 0.0, 0.154], ["Si", 0.0, 0.75, 0.154], ["Si", 0.25, 0.5, 0.154], ["Si", 0.5, 0.25, 0.154], ["Si", 0.75, 0.0, 0.154], ["Si", 0.5, 0.75, 0.154], ["Si", 0.75, 0.5, 0.154], ["Si", 0.125, 0.125, 0.1155], ["Si", 0.375, 0.375, 0.1155], ["Si", 0.125, 0.625, 0.1155], ["Si", 0.375, 0.875, 0.1155], ["Si", 0.625, 0.125, 0.1155], ["Si", 0.875, 0.375, 0.1155], ["Si", 0.625, 0.625, 0.1155], ["Si", 0.875, 0.875, 0.1155], ["Si", 0.0027, 0.9965, 0.0777], ["Si", 0.2492, 0.2504, 0.0763], ["Si", 0.0029, 0.4987, 0.0746], ["Si", 0.2494, 0.7483, 0.0747], ["Si", 0.4974, 0.0009, 0.0766], ["Si", 0.7487, 0.2509, 0.0783], ["Si", 0.4948, 0.504, 0.0788], ["Si", 0.7517, 0.7475, 0.0773], ["Si", 0.1256, 0.3684, 0.0343], ["Si", 0.374, 0.1253, 0.0375], ["Si", 0.1204, 0.8732, 0.0363], ["Si", 0.3743, 0.6163, 0.0355], ["Si", 0.6194, 0.3776, 0.0436], ["Si", 0.8762, 0.1268, 0.0414], ["Si", 0.6181, 0.8688, 0.039], ["Si", 0.8734, 0.6246, 0.0373], ["Si", 0.0097, 0.2208, 0.9984], ["Si", 0.229, 0.022, 0.9989], ["Si", 0.9667, 0.7709, 0.9969], ["Si", 0.2808, 0.4577, 0.9947], ["Si", 0.498, 0.2637, 0.0027], ["Si", 0.785, 0.9639, 0.0118], ["Si", 0.5257, 0.7209, 0.9983], ["Si", 0.7246, 0.5094, 0.0037], ["Sr", 0.6719, 0.7738, 0.7701], ["Sr", 0.1732, 0.5085, 0.8049], ["O", 0.6578, 0.5611, 0.67], ["O", 0.5548, 0.7024, 0.5062], ["O", 0.0834, 0.1861, 0.8862], ["O", 0.6066, 0.9343, 0.6738], ["O", 0.1747, 0.7375, 0.8117], ["O", 0.5709, 0.9633, 0.7882], ["O", 0.4759, 0.775, 0.959], ["O", 0.2098, 0.2348, 0.431], ["Sr", 0.3979, 0.232, 0.7956], ["Sr", 0.2445, 0.0051, 0.8911], ["O", 0.9954, 0.6441, 0.5808], ["Sr", 0.8655, 0.7295, 0.9082], ["O", 0.8917, 0.963, 0.5422], ["O", 0.2665, 0.8872, 0.7427], ["Sr", 0.2415, 0.7389, 0.9586], ["O", 0.2386, 0.5024, 0.953], ["O", 0.5467, 0.5666, 0.4169], ["O", 0.1836, 0.2931, 0.7753], ["Ta", 0.8512, 0.1354, 0.5342], ["Sr", 0.5601, 0.9956, 0.9403], ["N", 0.0337, 0.59, 0.8718], ["N", 0.2167, 0.0794, 0.8232], ["O", 0.2262, 0.7453, 0.6], ["O", 0.3005, 0.0201, 0.6583], ["O", 0.456, 0.7277, 0.6721], ["Sr", 0.9499, 0.4724, 0.5339], ["O", 0.6797, 0.5854, 0.8063], ["O", 0.4779, 0.0442, 0.573], ["O", 0.1243, 0.6299, 0.3944], ["Sr", 0.375, 0.4246, 0.8981], ["O", 0.5008, 0.3145, 0.6309], ["O", 0.698, 0.1195, 0.5105], ["O", 0.7215, 0.4593, 0.5597], ["O", 0.2879, 0.9692, 0.9606], ["O", 0.4389, 0.5713, 0.8501], ["Sr", 0.7913, 0.5737, 0.6129], ["O", 0.4753, 0.6843, 0.7749], ["N", 0.0264, 0.8731, 0.8776], ["Ta", 0.6332, 0.7452, 0.6692], ["Sr", 0.5933, 0.2643, 0.573], ["O", 0.7223, 0.7545, 0.4328], ["O", 0.1172, 0.1183, 0.9868], ["O", 0.2147, 0.1161, 0.5755], ["O", 0.5748, 0.4172, 0.4899], ["Sr", 0.0858, 0.6782, 0.4603], ["O", 0.0409, 0.0305, 0.4271], ["O", 0.5867, 0.2076, 0.9704], ["Sr", 0.9345, 0.0533, 0.9187], ["O", 0.6949, 0.8557, 0.8936], ["O", 0.8292, 0.3685, 0.8947], ["O", 0.4718, 0.9867, 0.4279], ["Sr", 0.2949, 0.2276, 0.6359], ["N", 0.8696, 0.8855, 0.9811], ["Ta", 0.11, 0.614, 0.6212], ["Ta", 0.3373, 0.064, 0.5418], ["O", 0.7268, 0.1352, 0.9114], ["Sr", 0.0384, 0.4062, 0.9146], ["Sr", 0.4356, 0.53, 0.6295], ["Sr", 0.2555, 0.0146, 0.4501], ["O", 0.1435, 0.2755, 0.6923], ["O", 0.4781, 0.5286, 0.5575], ["Sr", 0.5733, 0.2007, 0.4619], ["O", 0.7664, 0.2901, 0.4244], ["O", 0.1093, 0.704, 0.6692], ["O", 0.976, 0.4872, 0.4283], ["Sr", 0.747, 0.5155, 0.4381], ["Ta", 0.5087, 0.5302, 0.8035], ["O", 0.9807, 0.0164, 0.7378], ["Sr", 0.7527, 0.9725, 0.6096], ["Ta", 0.1239, 0.7359, 0.8637], ["O", 0.2728, 0.7569, 0.8932], ["O", 0.9512, 0.2547, 0.508], ["Ta", 0.615, 0.5405, 0.5243], ["O", 0.5781, 0.361, 0.9052], ["O", 0.8893, 0.8726, 0.3986], ["Sr", 0.7466, 0.8201, 0.5026], ["Sr", 0.6499, 0.0202, 0.8507], ["O", 0.9399, 0.2503, 0.9595], ["O", 0.7583, 0.4273, 0.9674], ["Sr", 0.3115, 0.6666, 0.722], ["Sr", 0.9382, 0.2453, 0.6446], ["Sr", 0.3744, 0.8699, 0.8026], ["O", 0.0223, 0.6981, 0.9614], ["O", 0.9393, 0.0106, 0.6444], ["Sr", 0.0866, 0.92, 0.5782], ["O", 0.3746, 0.1746, 0.5007], ["N", 0.3882, 0.3771, 0.4091], ["Sr", 0.4898, 0.7599, 0.441], ["O", 0.3503, 0.4576, 0.6919], ["N", 0.67, 0.7624, 0.6177], ["Sr", 0.955, 0.5948, 0.7033], ["O", 0.3747, 0.4582, 0.7739], ["O", 0.5716, 0.3637, 0.8123], ["N", 0.8148, 0.1935, 0.582], ["O", 0.8021, 0.2422, 0.698], ["Sr", 0.4265, 0.0114, 0.7128], ["O", 0.6251, 0.1291, 0.3959], ["O", 0.9625, 0.2598, 0.8139], ["O", 0.6317, 0.6192, 0.9884], ["Sr", 0.9813, 0.2311, 0.7442], ["Sr", 0.5896, 0.3483, 0.6917], ["Sr", 0.4131, 0.8832, 0.6216], ["Sr", 0.7996, 0.0069, 0.7022], ["Sr", 0.1157, 0.9363, 0.6854], ["O", 0.264, 0.7853, 0.4263], ["Sr", 0.9861, 0.249, 0.44], ["O", 0.1384, 0.5046, 0.7364], ["O", 0.7697, 0.7634, 0.7077], ["Ta", 0.7145, 0.3027, 0.9279], ["Sr", 0.5023, 0.7518, 0.8889], ["Ta", 0.1255, 0.2209, 0.8345], ["Ta", 0.2526, 0.3607, 0.7247], ["Sr", 0.0905, 0.9302, 0.7864], ["O", 0.3931, 0.3591, 0.9845], ["O", 0.1819, 0.5499, 0.5008], ["N", 0.2718, 0.9175, 0.5217], ["O", 0.4593, 0.9726, 0.879], ["Sr", 0.3176, 0.6817, 0.5393], ["O", 0.2406, 0.3463, 0.8506], ["O", 0.9779, 0.5035, 0.644], ["O", 0.788, 0.6018, 0.5025], ["Sr", 0.7847, 0.4033, 0.8302], ["O", 0.219, 0.4868, 0.6122], ["O", 0.3899, 0.2369, 0.7271], ["Sr", 0.3162, 0.3858, 0.4788]]}, "structure_after_r2scan": {"lattice_angstrom": [[10.88, 0.0, 0.0], [0.0, 10.88, 0.0], [0.0, 0.0, 35.328]], "sites_fractional": [["Si", 0.9906, 0.9837, 0.3854], ["Si", 0.2805, 0.284, 0.3913], ["Si", 0.0219, 0.5239, 0.3828], ["Si", 0.2335, 0.7374, 0.3821], ["Si", 0.52, 0.0271, 0.3842], ["Si", 0.7305, 0.237, 0.381], ["Si", 0.4795, 0.4859, 0.3854], ["Si", 0.7735, 0.7851, 0.3884], ["Si", 0.1321, 0.3752, 0.3484], ["Si", 0.3713, 0.1335, 0.349], ["Si", 0.1271, 0.8801, 0.3451], ["Si", 0.3752, 0.6241, 0.3457], ["Si", 0.6206, 0.3803, 0.3453], ["Si", 0.8795, 0.1259, 0.347], ["Si", 0.6266, 0.8787, 0.348], ["Si", 0.87, 0.6305, 0.3482], ["Si", 0.004, 0.2524, 0.3089], ["Si", 0.2539, 0.0051, 0.3083], ["Si", 0.9994, 0.7512, 0.3081], ["Si", 0.2494, 0.501, 0.3075], ["Si", 0.4984, 0.2505, 0.3079], ["Si", 0.7517, 0.0016, 0.3081], ["Si", 0.5021, 0.7511, 0.3087], ["Si", 0.7505, 0.5021, 0.3083], ["Si", 0.125, 0.125, 0.2695], ["Si", 0.375, 0.375, 0.2695], ["Si", 0.125, 0.625, 0.2695], ["Si", 0.375, 0.875, 0.2695], ["Si", 0.625, 0.125, 0.2695], ["Si", 0.875, 0.375, 0.2695], ["Si", 0.625, 0.625, 0.2695], ["Si", 0.875, 0.875, 0.2695], ["Si", 0.0, 0.0, 0.231], ["Si", 0.25, 0.25, 0.231], ["Si", 0.0, 0.5, 0.231], ["Si", 0.25, 0.75, 0.231], ["Si", 0.5, 0.0, 0.231], ["Si", 0.75, 0.25, 0.231], ["Si", 0.5, 0.5, 0.231], ["Si", 0.75, 0.75, 0.231], ["Si", 0.125, 0.375, 0.1925], ["Si", 0.375, 0.125, 0.1925], ["Si", 0.125, 0.875, 0.1925], ["Si", 0.375, 0.625, 0.1925], ["Si", 0.625, 0.375, 0.1925], ["Si", 0.875, 0.125, 0.1925], ["Si", 0.625, 0.875, 0.1925], ["Si", 0.875, 0.625, 0.1925], ["Si", 0.0, 0.25, 0.154], ["Si", 0.25, 0.0, 0.154], ["Si", 0.0, 0.75, 0.154], ["Si", 0.25, 0.5, 0.154], ["Si", 0.5, 0.25, 0.154], ["Si", 0.75, 0.0, 0.154], ["Si", 0.5, 0.75, 0.154], ["Si", 0.75, 0.5, 0.154], ["Si", 0.125, 0.125, 0.1155], ["Si", 0.375, 0.375, 0.1155], ["Si", 0.125, 0.625, 0.1155], ["Si", 0.375, 0.875, 0.1155], ["Si", 0.625, 0.125, 0.1155], ["Si", 0.875, 0.375, 0.1155], ["Si", 0.625, 0.625, 0.1155], ["Si", 0.875, 0.875, 0.1155], ["Si", 0.004, 0.9946, 0.077], ["Si", 0.2512, 0.2485, 0.0765], ["Si", 0.0029, 0.4978, 0.075], ["Si", 0.2504, 0.748, 0.0748], ["Si", 0.4994, 0.9994, 0.0765], ["Si", 0.7506, 0.2495, 0.078], ["Si", 0.4965, 0.5025, 0.0784], ["Si", 0.7529, 0.7457, 0.0772], ["Si", 0.1276, 0.3689, 0.0355], ["Si", 0.3767, 0.1237, 0.0376], ["Si", 0.1229, 0.8709, 0.0353], ["Si", 0.3748, 0.6171, 0.0356], ["Si", 0.6218, 0.376, 0.0429], ["Si", 0.8789, 0.1273, 0.0401], ["Si", 0.6201, 0.8679, 0.0385], ["Si", 0.8726, 0.6208, 0.037], ["Si", 0.0198, 0.2203, 0.9986], ["Si", 0.2345, 0.0206, 0.9983], ["Si", 0.9695, 0.7636, 0.9968], ["Si", 0.279, 0.4601, 0.9956], ["Si", 0.4958, 0.2659, 0.0026], ["Si", 0.7909, 0.9599, 0.0111], ["Si", 0.526, 0.7202, 0.998], ["Si", 0.7235, 0.5081, 0.0023], ["Sr", 0.6997, 0.7937, 0.7653], ["Sr", 0.1998, 0.5196, 0.7982], ["O", 0.6843, 0.5631, 0.6669], ["O", 0.5766, 0.7055, 0.5055], ["O", 0.0968, 0.2113, 0.8843], ["O", 0.6285, 0.9335, 0.6732], ["O", 0.1881, 0.7451, 0.8136], ["O", 0.5795, 0.9736, 0.7857], ["O", 0.477, 0.7766, 0.9587], ["O", 0.2159, 0.2354, 0.4304], ["Sr", 0.4207, 0.2516, 0.7932], ["Sr", 0.2463, 0.0212, 0.8894], ["O", 0.0148, 0.6595, 0.5779], ["Sr", 0.8739, 0.7525, 0.9092], ["O", 0.9045, 0.971, 0.5381], ["O", 0.286, 0.8869, 0.7414], ["Sr", 0.2406, 0.7423, 0.9577], ["O", 0.2322, 0.5052, 0.9545], ["O", 0.5463, 0.5739, 0.4157], ["O", 0.2087, 0.3032, 0.7706], ["Ta", 0.8683, 0.1441, 0.5313], ["Sr", 0.5552, 0.9982, 0.94], ["N", 0.0201, 0.5964, 0.868], ["N", 0.2255, 0.0953, 0.8217], ["O", 0.2343, 0.7734, 0.5999], ["O", 0.3288, 0.0212, 0.6594], ["O", 0.4809, 0.7241, 0.6658], ["Sr", 0.972, 0.4763, 0.5321], ["O", 0.7075, 0.608, 0.8004], ["O", 0.4998, 0.0452, 0.5705], ["O", 0.1261, 0.6323, 0.3921], ["Sr", 0.3627, 0.4706, 0.8936], ["O", 0.5307, 0.3134, 0.6293], ["O", 0.7127, 0.1402, 0.5091], ["O", 0.7334, 0.4667, 0.5586], ["O", 0.2954, 0.9721, 0.9595], ["O", 0.4649, 0.5929, 0.8418], ["Sr", 0.8165, 0.5772, 0.6103], ["O", 0.5059, 0.696, 0.7654], ["N", 0.056, 0.8751, 0.8841], ["Ta", 0.6584, 0.7475, 0.666], ["Sr", 0.614, 0.2665, 0.5701], ["O", 0.7264, 0.756, 0.4311], ["O", 0.1246, 0.1177, 0.9862], ["O", 0.2378, 0.1223, 0.5757], ["O", 0.5941, 0.4226, 0.4859], ["Sr", 0.0871, 0.6763, 0.4588], ["O", 0.0454, 0.0337, 0.4247], ["O", 0.5804, 0.2137, 0.9683], ["Sr", 0.9394, 0.0834, 0.914], ["O", 0.6991, 0.8686, 0.8932], ["O", 0.8189, 0.3717, 0.8934], ["O", 0.4746, 0.9888, 0.4265], ["Sr", 0.3277, 0.2234, 0.6371], ["N", 0.8744, 0.8803, 0.9807], ["Ta", 0.1297, 0.6299, 0.6181], ["Ta", 0.3562, 0.0675, 0.5408], ["O", 0.7171, 0.1446, 0.9094], ["Sr", 0.0207, 0.434, 0.9209], ["Sr", 0.4654, 0.5272, 0.6261], ["Sr", 0.2593, 0.0162, 0.4506], ["O", 0.165, 0.2764, 0.6887], ["O", 0.4862, 0.5228, 0.5522], ["Sr", 0.582, 0.2055, 0.4606], ["O", 0.7725, 0.2919, 0.4218], ["O", 0.129, 0.7103, 0.6676], ["O", 0.979, 0.4882, 0.4257], ["Sr", 0.7495, 0.5177, 0.4364], ["Ta", 0.5388, 0.5462, 0.7962], ["O", 0.0014, 0.0197, 0.7356], ["Sr", 0.7693, 0.979, 0.6065], ["Ta", 0.1324, 0.7292, 0.8649], ["O", 0.2819, 0.7012, 0.8937], ["O", 0.9723, 0.2596, 0.5054], ["Ta", 0.6287, 0.5423, 0.5221], ["O", 0.5596, 0.3758, 0.9039], ["O", 0.8914, 0.8753, 0.3965], ["Sr", 0.7678, 0.8163, 0.5008], ["Sr", 0.6442, 0.0264, 0.8498], ["O", 0.9544, 0.2558, 0.9597], ["O", 0.7584, 0.4287, 0.9651], ["Sr", 0.3373, 0.6679, 0.7158], ["Sr", 0.9657, 0.2514, 0.641], ["Sr", 0.3959, 0.859, 0.8009], ["O", 0.021, 0.6857, 0.9613], ["O", 0.9651, 0.0141, 0.6393], ["Sr", 0.0956, 0.9385, 0.5792], ["O", 0.3881, 0.1809, 0.5001], ["N", 0.3913, 0.3795, 0.4071], ["Sr", 0.4945, 0.7652, 0.4431], ["O", 0.3683, 0.4577, 0.6853], ["N", 0.6991, 0.7669, 0.6151], ["Sr", 0.976, 0.597, 0.7], ["O", 0.4001, 0.4734, 0.7675], ["O", 0.606, 0.383, 0.8029], ["N", 0.837, 0.2003, 0.5795], ["O", 0.83, 0.245, 0.694], ["Sr", 0.4534, 0.0147, 0.7149], ["O", 0.6287, 0.1302, 0.3938], ["O", 0.9875, 0.2869, 0.8102], ["O", 0.6301, 0.6172, 0.9869], ["Sr", 0.0036, 0.2364, 0.742], ["Sr", 0.6186, 0.3515, 0.6905], ["Sr", 0.4321, 0.8876, 0.6203], ["Sr", 0.8287, 0.011, 0.6968], ["Sr", 0.1421, 0.9383, 0.6839], ["O", 0.2682, 0.7855, 0.4247], ["Sr", 0.9926, 0.2532, 0.4377], ["O", 0.1608, 0.5107, 0.7314], ["O", 0.798, 0.7663, 0.7033], ["Ta", 0.6957, 0.3117, 0.9251], ["Sr", 0.5141, 0.7515, 0.8895], ["Ta", 0.1448, 0.2418, 0.8327], ["Ta", 0.2742, 0.3644, 0.7205], ["Sr", 0.116, 0.9375, 0.7841], ["O", 0.3902, 0.3614, 0.9859], ["O", 0.1819, 0.5483, 0.4998], ["N", 0.2898, 0.9237, 0.5196], ["O", 0.4554, 0.961, 0.8771], ["Sr", 0.3139, 0.6745, 0.5425], ["O", 0.2709, 0.3609, 0.8439], ["O", 0.0075, 0.5077, 0.6392], ["O", 0.8078, 0.6006, 0.4995], ["Sr", 0.8222, 0.4375, 0.8289], ["O", 0.2487, 0.521, 0.6018], ["O", 0.4124, 0.2429, 0.7236], ["Sr", 0.3234, 0.3886, 0.4784]]}, "definitions": "The barrier for holes is the channel's valence edge less the insulator's, and that for electrons is the insulator's conduction edge less the channel's. By our own rule, the glass's valence edge passes over one filled level for every 20 anions, which in oxides usually puts it 0.2 to 0.7 eV under the highest, and with nitrogen can put it further. Its conduction edge passes over up to as many empty levels that are spread over fewer than ten atoms.", "run_times": ["r²SCAN and HSE06 on the channel's crystal in our DFT code (8 atoms): 26 s on 16 vCPUs (Intel Xeon).", "melt, quench and vibrations of the glass with PET-MAD, 6 runs (101 atoms): 1,513 to 2,271 s each on 4 vCPUs (AMD EPYC).", "r²SCAN relaxation of the glass in our DFT code, 6 runs (101 atoms): 267 to 800 s each on 16 vCPUs (AMD EPYC, Intel Xeon).", "levels of the glass in our DFT code, once with HSE06 and twice with dielectric-dependent PBE0, 6 runs (101 atoms): 280 to 465 s each on 16 vCPUs (AMD EPYC, Intel Xeon).", "melt and quench of the insulator on the channel with PET-MAD, 10 runs (215 atoms): 377 to 1,113 s each on 16 vCPUs (AMD EPYC, Intel Xeon).", "r²SCAN relaxation of the stack in our DFT code, 10 runs (215 atoms): 126 to 241 s each on 16 vCPUs (AMD EPYC, Intel Xeon)."]}